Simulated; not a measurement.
{"series": "Sharp joins of Co and rock-salt TaN", "what_changes": "their faces or their orientation, and with those the strains of the match", "about": "These values are gathered from the members' own records, and the series may have further members that aren't given here. A pair of members is compared in the methods that have both. The methods disagree on it if two put it in opposite orders, each by more than any stated margin, and it's otherwise too close to tell if one is within that margin. Signs are counted likewise. A percentage is null where the mean size is within the margin. Agreement between methods doesn't show that they're right.", "quantities": [{"quantity": "the specific resistance at 300 K, in fΩ m²"}, {"quantity": "the work of adhesion (the least, where several interfaces were parted), in J/m²", "methods_and_checks": ["Plane-wave DFT, at 0 K, with the other methods as single points. Works of adhesion missed our lab check, on 12 similar pairs, nearly all with Cu. Clean cells at 0 K differed from the measurements, most of which were made hot, by 99% of their size on average (10 too high)."], "members": [{"member": "N-terminated rock-salt TaN(111) | Co(0001)"}, {"member": "Ta-terminated rock-salt TaN(111) | Co(0001)"}]}]}